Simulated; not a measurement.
{"formula": "C4H6CdClN3O3S", "space_group": "P-1", "property": "refractive index and optical absorption", "method": {"name": "r²SCAN+rVV10 by independent particles, moved to HSE06's gap, without excitons, local fields, phonons or spin–orbit coupling", "program": "dft", "known_error": "In our tests on 54 crystals with direct gaps over 1.2 eV, it missed the refractive index measured below the gap by 3% on average, while Abbe numbers were about a quarter too high, and absorption near the edge was often only half the measured."}, "notes": ["Local fields would lower the index and the absorption most for light polarised perpendicular to its layers. In our tests on four layered semiconductors, that index less the one within the layers was 0.2 to 0.6 too high, so a large birefringence may be half the real one, and a small one many times too small or of the wrong sign.", "The onsets share the error of HSE06's gap. In our tests on 19 crystals other than halides to which it gave over 6 eV, HSE06 missed the measured gap, mostly an edge of absorption, by 0.65 eV on average, and was usually too narrow.", "Coordinates of k are in the reciprocal axes of the conventional cell.", "The remaining notes are on the crystal's structure and ground state.", "The gap in r²SCAN+rVV10 is typically 20 to 30% too narrow, by our tests."], "structure": {"cell": {"a": 6.118, "b": 7.914, "c": 8.504, "alpha": 94.52, "beta": 102.26, "gamma": 91.86}, "sites": [["Cd", "1a", 0, 0, 0], ["Cd", "1c", 0, 0.5, 0], ["C", "2i", 0.1672, 0.3068, 0.4414], ["C", "2i", 0.2013, 0.1874, 0.5744], ["C", "2i", 0.445, 0.9193, 0.268], ["C", "2i", 0.4558, 0.6468, 0.259], ["O", "2i", 0.1215, 0.8864, 0.7741], ["O", "2i", 0.1366, 0.5764, 0.7774], ["O", "2i", 0.2643, 0.7215, 0.5695], ["N", "2i", 0.2591, 0.8557, 0.1721], ["N", "2i", 0.2659, 0.6829, 0.1667], ["N", "2i", 0.428, 0.2078, 0.6741], ["H", "2i", 0.0836, 0.21, 0.653], ["H", "2i", 0.1791, 0.0553, 0.5246], ["H", "2i", 0.1885, 0.4397, 0.4892], ["H", "2i", 0.28, 0.2844, 0.3589], ["H", "2i", 0.4959, 0.0521, 0.2953], ["H", "2i", 0.4856, 0.4789, 0.724], ["S", "2i", 0.1105, 0.7219, 0.6792], ["Cl", "2i", 0.2836, 0.2585, 0.0346]], "relaxed_in": "r²SCAN+rVV10", "starting_structure": "a measured one from the Crystallography Open Database"}, "values": {"refractive_index_at_long_wavelengths": 1.71, "electronic_permittivity": 2.93, "refractive_index_at_589_nm": 1.73, "refractive_index_at_589_nm_by_polarisation": {"at 25° from c": 1.64, "at 16° from b": 1.77, "at 39° from a": 1.78}, "birefringence_at_long_wavelengths": 0.137, "birefringence_at_589_nm": 0.146, "abbe_number": 53, "onset_of_direct_absorption_at_1_per_μm_eV": 6.51, "onset_above_band_gap_eV": 0.23, "onset_of_direct_absorption_at_10_per_μm_eV": 6.86, "direct_absorption_at_589_nm_per_μm": 0, "efficiency_of_an_ideal_solar_cell_0.5_μm_thick_by_direct_absorption_percent": 0.0}, "ground_state": {"method": "r²SCAN+rVV10", "program": "dft", "energy_above_hull_meV_per_atom": 205, "magnetic_order": "none"}, "notes_on_the_results": {"notes": ["Every transition is moved up by 1.12 eV, which makes the least direct gap 6.30 eV, as in HSE06. That is also its band gap, to within 0.02 eV.", "The transition across r²SCAN+rVV10's least direct gap, at the zone-boundary point k = (0, 0, 0.5), is weak: its Kane energy 2|p|²/m is 0.13 eV, as a mean over polarisations. The first transition at that point whose mean Kane energy is 1 eV or more lies 0.87 eV higher.", "Some polarisation reaches 1 per μm at 6.34 eV, and at 6.55 eV all of them do, a spread of 0.22 eV. The first polarisation lies at 47° from a and the last at 42° from a, 23° apart. In between, the strongest absorption falls back to 1.3 per μm, at 6.50 eV.", "Up to 13 eV, the mean ε₂, smoothed, has peaks of 3.0 at 7.6 eV, 3.1 at 10.5 eV and 3.2 at 12.8 eV."]}, "run_times": {"this_property": ["HSE06 single point with band energies (38 atoms, 18 k-points, bands at 6 k-points): 24 s on 16 vCPUs (AMD EPYC).", "r²SCAN+rVV10 single point with independent-particle optics, 2 runs (38 atoms, 45 k-points): 23 s (1 k-point for the optics, 64 empty bands) and 5.2 min (95 empty bands) on 16 vCPUs (AMD EPYC).", "Together these used 96 vCPU-minutes."]}}